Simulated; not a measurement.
{"formula": "La3SbO3", "space_group": "C2/m", "property": "point defect", "of": {"defect": "O on Sb's site"}, "method": {"name": "r²SCAN supercell at one k-point, searched from several starting structures in PBEsol, relaxed in VASP, given its energies by single points in our DFT code, corrected for its size, and set against HSE06's band edges", "program": "VASP 6.6.1 for the supercells' structures, with our DFT code for their energies, our DFT code for the band edges and the permittivity, and pydefect 0.10.1 for the correction", "known_error": "This sort of defect wasn't checked systematically, but donors' levels deeper than 0.1 eV were 0.4 eV from measured ones on average, and anion vacancies' 0.6 eV; formation energies were 0.5 eV off for Schottky and Frenkel pairs, nearly all in halides, and a like calculation of neutral oxygen vacancies was 0.8 eV off. All those tests but the oxygen vacancies' had VASP's energies for the supercells, and not our DFT code's. The cells weren't relaxed again in our DFT code, which would usually change the energies only slightly."}, "notes": ["Charges from +1 to −3 were calculated, in a supercell of 70 atoms whose images lie 12.4 Å apart. There, at one mean-value k-point, away from Γ, VASP relaxed 19 defect structures with PBEsol, and then, with r²SCAN, the best at each charge that the defect held. A relaxation stops, often at its first step in the second functional, once it is predicted to gain under 4 meV more in the first or 8 meV in the second, and that gain is counted. One that runs out of steps may have up to 50 meV left. The size correction (after Kumagai and Oba) uses a static permittivity of 23 to 31 by axis.", "O₂ is taken as no richer than at 1000 K and 1 bar, and all else is at 0 K."], "caution": "Some of these results are doubtful; see the notes after them.", "structure": {"cell": {"a": 13.893, "b": 4.123, "c": 12.379, "beta": 118.66}, "sites": [["La", "4i", 0.1192, 0, 0.4442], ["La", "4i", 0.1279, 0, 0.8989], ["La", "4i", 0.3462, 0, 0.7933], ["Sb", "4i", 0.377, 0, 0.317], ["O", "4i", 0.064, 0, 0.2024], ["O", "4i", 0.3104, 0, 0.589], ["O", "4i", 0.3392, 0, 0.9883]], "relaxed_in": "r²SCAN", "starting_structure": "a measured one from the Crystallography Open Database"}, "values": {"host_band_gap_eV": 1.3, "stable_charges": null, "transition_levels": [{"charges": "+1/0", "above_valence_band_eV": 0.45, "below_conduction_band_eV": 0.84}, {"charges": "0/-1", "above_valence_band_eV": null, "below_conduction_band_eV": null}], "formation_energy_with_fermi_level_at_valence_band_top_eV": {"+1": 0.6, "0": 1.05, "-1": null}, "formation_energy_with_fermi_level_in_mid_gap_eV": null, "growth_for_these_energies": {"favours_the_defect": "most", "chemical_potentials_from_elements_at_0_K_eV": {"O": -5.74, "Sb": -2.6}, "in_equilibrium_with": ["solid La₂O₃ from the Materials Project", "solid La₇Sb₄O₄ (structure by analogy)"]}, "opposite_growth": {"chemical_potentials_from_elements_at_0_K_eV": {"O": -5.03, "Sb": -1.33}, "in_equilibrium_with": ["solid La₇Sb₄O₄ (structure by analogy)", "solid La₂SbO₂ from our own calculations"], "adds_to_formation_energy_eV": 0.57}, "unpaired_electrons": {"+1": 0, "0": 1, "-1": 0}}, "ground_state": {"method": "r²SCAN", "program": "our DFT code", "energy_above_hull_meV_per_atom": 0, "magnetic_order": "none"}, "notes_on_the_results": {"notes": ["Aligned by the mean electrostatic potential, HSE06's valence-band top lies 0.09 eV below r²SCAN's, and its conduction-band bottom 0.21 eV above r²SCAN's, whose gap is 0.99 eV with the supercell's settings. These values leave out spin–orbit coupling, which narrows the ground state's gap by 0.03 eV. Unless it is said below, a deep level stays put while those edges move, so its depth changes by that edge's shift.", "The formation energies and levels are from single points in our DFT code with r²SCAN, at the same k-point, on the structures that VASP relaxed: the perfect cell's and the defect's at charges of +1, 0, −1, −2 and −3. The elements' energies are our DFT code's too, as the chemical potentials are. The structures, the spins, the orbitals that decide which states count and the relaxation that follows a capture are VASP's. So are r²SCAN's own gap and band edges above.", "At a charge of +1, it has 5 La at 2.48 to 2.94 Å and 6 O at 2.82 to 4.09 Å, where Sb had 8 La at 3.35 to 3.60 Å and 10 O at 3.84 to 4.08 Å (of which 4 La are now 4.96 to 5.25 Å away and 4 O are now 4.55 to 5.39 Å away), and lies 2.0 Å off the site. At a charge of 0, with one unpaired electron and 62% of the atoms' spin on four La, it has 5 La at 2.35 to 3.42 Å and 6 O at 2.85 to 4.23 Å, where Sb had 8 La at 3.35 to 3.60 Å and 10 O at 3.84 to 4.08 Å (of which 4 La are now 4.97 to 5.56 Å away and 4 O are now 4.70 to 5.47 Å away), and lies 2.3 Å off the site, and one O atom has moved 1.2 Å away from the defect's site. At a charge of −2, with one unpaired electron and 55% of the atoms' spin on eight La, it has 4 La at 2.27 to 3.31 Å and 4 O at 2.81 to 3.39 Å, where Sb had 8 La at 3.35 to 3.60 Å and 10 O at 3.84 to 4.08 Å (of which 5 La are now 3.70 to 5.77 Å away and 6 O are now 4.27 to 5.67 Å away), and lies 2.5 Å off the site, and 2 O atoms have moved 1.0 to 1.3 Å off their sites. At a charge of −3, it has 4 La at 2.23 to 3.37 Å and 4 O at 2.74 to 3.44 Å, where Sb had 8 La at 3.35 to 3.60 Å and 10 O at 3.84 to 4.08 Å (of which 5 La are now 3.80 to 5.87 Å away and 6 O are now 4.32 to 5.78 Å away), and lies 2.6 Å off the site, and 2 O atoms have moved 1.0 to 1.4 Å off their sites.", "The following capture's numbers are only for information, and aren't settled, since the energy of one of its two charges isn't. At a charge of −1 the defect can capture an electron from the conduction-band bottom, which frees 0.84 eV. The atoms then move, and give 0.61 eV to phonons, so the emission peaks at 0.24 eV. Of that relaxation, 0.14 eV is the correction for the cell's size, mostly for the ions' polarisation beyond it. The motion and its forces are only those within the cell. By the forces that set off that motion, the phonons' mean energy is 17 meV, and so the Huang–Rhys factor is 36. That makes the band 0.24 eV wide at half its height in the cold, and 0.43 eV at 300 K. The two states' parabolas cross 0.02 eV up, which is the classical barrier to capture without light. Any error in HSE06's gap passes into these energies. This capture is at the level (−1/−2), 0.46 eV above the valence-band top and 0.84 eV below the conduction-band bottom. That isn't among the levels above, since the state at a charge of −1 misses being stable by 0.22 eV where it comes nearest. In that state, it has 5 La at 2.33 to 3.47 Å and 6 O at 2.83 to 4.24 Å, where Sb had 8 La at 3.35 to 3.60 Å and 10 O at 3.84 to 4.08 Å (of which 4 La are now 4.95 to 5.56 Å away and 4 O are now 4.67 to 5.51 Å away), and lies 2.3 Å off the site, and one O atom has moved 1.2 Å away from the defect's site.", "Much of the conduction-band bottom lies on La, whose 4f levels r²SCAN misplaces, so the defect's levels are less sure than usual.", "At a charge of −2, but for the move of the conduction-band bottom to HSE06's, electrons are bound hardly more deeply than in the perfect crystal, if at all, and may lie on the host. So that charge isn't counted. The closed shell at a charge of −1 came out unstable beside a stable open one, from whose structure it wasn't started. So a lower form or spin of it may have been missed, and its energy and levels aren't settled. That charge may be the lowest in mid-gap, so the energy there isn't settled. Whether a charge more negative than −1 is stable isn't known, since that turns on an energy that this method can't give.", "These numbers aren't settled, and are only for information. The charges that came out stable are +1, 0, −2 and −3. With the Fermi level at the valence-band top, the formation energy came out at 1.95 eV at a charge of −1, 2.41 eV at −2 and 3.50 eV at −3. Counted from the valence-band top, the runs put the level (0/−2) at 0.68 eV and the level (−2/−3) at 1.09 eV. In mid-gap the formation energy came out at 1.05 eV.", "At a charge of +1, 0, −2 and −3 it has moved so far that it is really an interstitial beside a vacancy. Only the nearest neighbours are listed, so longer bonds may be left out.", "The remaining notes are on the crystal's structure and ground state.", "At its size, the gap in r²SCAN is typically 20 to 40% too narrow, by our tests, and can be under half the real one."]}, "run_times": {"this_property": ["Our DFT code, HSE06 single point with band energies (14 atoms, 54 k-points, bands at 4 k-points): 6.5 min on 16 vCPUs (AMD EPYC).", "Our DFT code, r²SCAN single point with band energies (14 atoms, 100 k-points, bands at 4 k-points): 23 s on 4 vCPUs (AMD EPYC).", "Our DFT code, r²SCAN DFPT Γ-point phonons, permittivity and Born charges with their ground state (14 atoms, 80 k-points, 405-point k-mesh for the density and further k-points of its own for the field's response): 3.0 min on 16 vCPUs (AMD EPYC).", "pydefect, finite-size charge corrections, 22 runs: 2 to 3 s each on 4 vCPUs, summing to 50 s.", "Our DFT code, r²SCAN single point, 6 runs (70 atoms, 1 k-point): from 25 s (charged cell) to 4.3 min (spin-polarised, charged cell) on 4 vCPUs (Intel Xeon), summing to 13 min.", "Its runs, timed or not, include those on the perfect crystal, and any on an element, but not those behind its hull of competing phases."]}}